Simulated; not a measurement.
{"series": "Core levels after adsorption of HfCp2Cl2 on metals with adsorbed O", "what_changes": "the metal, with its usual cover of O", "about": "These values are gathered from the members' own records, and the series may have further members that aren't given here. A pair of members is compared in the methods that have both. The methods disagree on it if two put it in opposite orders, each by more than any stated margin, and it's otherwise too close to tell if one is within that margin. Signs are counted likewise. A percentage is null where the mean size is within the margin. Agreement between methods doesn't show that they're right.", "quantities": [{"quantity": "Hf 4f7/2 binding energy from the Fermi level, in eV", "methods_and_checks": ["Plane-wave PAW DFT in VASP 6.6.1, as the difference of total energies with and without a core hole, corrected on a surface for the hole's periodic images. Each functional takes the same structure, which r²SCAN+rVV10 in our DFT code relaxed, mostly from a learned potential's proposal. Each element's binding energies are tied to one measured line, so the functionals' agreement on their size shows little, and it's their changes between members that test them. The runs have a frozen core, and on our test molecules r²SCAN's 2p shifts of Al, Si, P and S were on average 6 to 7% larger than all-electron PySCF's, by up to 0.6 eV, and some metals' were off by as large a share or more. A small shift whose initial- and final-state parts nearly cancel can be off by a larger one. A member with unlike atoms of an element gives the sort that its note names. Unless the quantity names an element, that atom can be of another element from one member to the next, as the one that binds comes first. Outside metals each face has its own zero, its vacuum level, so a change of binding energy between faces includes that of their potentials, and spectra wouldn't show it as it stands. Members can differ in their site and coverage, and their own records have the known errors."], "members": [{"member": "Mo(110), with half a layer of O in threefold hollows (2×1)", "note": "4f7/2 of Hf in HfCp2Cl2, bonded to 10 C and 2 Cl, and to O of the surface; its sort is unchecked against measurements", "r²SCAN": 16.86, "RPBE": 16.66, "PBEsol": 16.52}, {"member": "Ru(0001), with a quarter layer of O in hcp hollows (2×2)", "note": "4f7/2 of Hf in HfCp2Cl2, bonded to 10 C and 2 Cl, and to O of the surface; its sort is unchecked against measurements", "r²SCAN": 16.52, "RPBE": 16.33, "PBEsol": 16.19}], "agreement": {"margin": 0.1, "all methods": {"on_each_member's_sign": {"agree": 2, "disagree": 0}, "on_each_pair's_order": {"agree": 1, "disagree": 0}}, "RPBE against r²SCAN": {"on_each_member's_sign": {"agree": 2, "disagree": 0}, "on_each_pair's_order": {"agree": 1, "disagree": 0}, "mean_difference": -0.195, "mean_absolute_difference_as_percent_of_the_mean_size": 1.2, "mean_absolute_difference_in_changes_between_members_as_percent_of_their_mean_size": 2.9}, "PBEsol against r²SCAN": {"on_each_member's_sign": {"agree": 2, "disagree": 0}, "on_each_pair's_order": {"agree": 1, "disagree": 0}, "mean_difference": -0.335, "mean_absolute_difference_as_percent_of_the_mean_size": 2.0, "mean_absolute_difference_in_changes_between_members_as_percent_of_their_mean_size": 2.9}}}, {"quantity": "shift from free HfCp2Cl2's Hf bonded to 2 Cl and 10 C, in eV", "methods_and_checks": ["Plane-wave PAW DFT in VASP 6.6.1, as the difference of total energies with and without a core hole, corrected on a surface for the hole's periodic images. Each functional takes the same structure, which r²SCAN+rVV10 in our DFT code relaxed, mostly from a learned potential's proposal. Each element's binding energies are tied to one measured line, so the functionals' agreement on their size shows little, and it's their changes between members that test them. The runs have a frozen core, and on our test molecules r²SCAN's 2p shifts of Al, Si, P and S were on average 6 to 7% larger than all-electron PySCF's, by up to 0.6 eV, and some metals' were off by as large a share or more. A small shift whose initial- and final-state parts nearly cancel can be off by a larger one. A member with unlike atoms of an element gives the sort that its note names. Unless the quantity names an element, that atom can be of another element from one member to the next, as the one that binds comes first. Outside metals each face has its own zero, its vacuum level, so a change of binding energy between faces includes that of their potentials, and spectra wouldn't show it as it stands. Members can differ in their site and coverage, and their own records have the known errors."], "members": [{"member": "Mo(110), with half a layer of O in threefold hollows (2×1)", "note": "4f7/2 of Hf in HfCp2Cl2, bonded to 10 C and 2 Cl, and to O of the surface; counted from free HfCp2Cl2's Hf bonded to 2 Cl and 10 C; its sort is unchecked against measurements", "r²SCAN": -0.26, "RPBE": -0.38, "PBEsol": -0.27}, {"member": "Ru(0001), with a quarter layer of O in hcp hollows (2×2)", "note": "4f7/2 of Hf in HfCp2Cl2, bonded to 10 C and 2 Cl, and to O of the surface; counted from free HfCp2Cl2's Hf bonded to 2 Cl and 10 C; its sort is unchecked against measurements", "r²SCAN": -0.48, "RPBE": -0.59, "PBEsol": -0.46}], "agreement": {"margin": 0.1, "all methods": {"on_each_member's_sign": {"agree": 2, "disagree": 0}, "on_each_pair's_order": {"agree": 1, "disagree": 0}}, "RPBE against r²SCAN": {"on_each_member's_sign": {"agree": 2, "disagree": 0}, "on_each_pair's_order": {"agree": 1, "disagree": 0}, "mean_difference": -0.115, "mean_absolute_difference_as_percent_of_the_mean_size": 31.1, "mean_absolute_difference_in_changes_between_members_as_percent_of_their_mean_size": 4.5}, "PBEsol against r²SCAN": {"on_each_member's_sign": {"agree": 2, "disagree": 0}, "on_each_pair's_order": {"agree": 1, "disagree": 0}, "mean_difference": 0.005, "mean_absolute_difference_as_percent_of_the_mean_size": 4.1, "mean_absolute_difference_in_changes_between_members_as_percent_of_their_mean_size": 13.6}}}, {"quantity": "Cl 2p3/2 binding energy from the Fermi level, in eV", "methods_and_checks": ["Plane-wave PAW DFT in VASP 6.6.1, as the difference of total energies with and without a core hole, corrected on a surface for the hole's periodic images. Each functional takes the same structure, which r²SCAN+rVV10 in our DFT code relaxed, mostly from a learned potential's proposal. Each element's binding energies are tied to one measured line, so the functionals' agreement on their size shows little, and it's their changes between members that test them. The runs have a frozen core, and on our test molecules r²SCAN's 2p shifts of Al, Si, P and S were on average 6 to 7% larger than all-electron PySCF's, by up to 0.6 eV, and some metals' were off by as large a share or more. A small shift whose initial- and final-state parts nearly cancel can be off by a larger one. A member with unlike atoms of an element gives the sort that its note names. Unless the quantity names an element, that atom can be of another element from one member to the next, as the one that binds comes first. Outside metals each face has its own zero, its vacuum level, so a change of binding energy between faces includes that of their potentials, and spectra wouldn't show it as it stands. Members can differ in their site and coverage, and their own records have the known errors."], "members": [{"member": "Mo(110), with half a layer of O in threefold hollows (2×1)", "note": "2p3/2 of Cl in HfCp2Cl2, bonded to Hf, and to 2 Mo of the surface; its sort is unchecked against measurements", "r²SCAN": 198.97, "RPBE": 198.97, "PBEsol": 199.01}, {"member": "Ru(0001), with a quarter layer of O in hcp hollows (2×2)", "note": "2p3/2 of Cl in HfCp2Cl2, bonded to Hf, and to Ru of the surface; its sort is unchecked against measurements", "r²SCAN": 198.37, "RPBE": 198.43, "PBEsol": 198.45}], "agreement": {"margin": 0.1, "all methods": {"on_each_member's_sign": {"agree": 2, "disagree": 0}, "on_each_pair's_order": {"agree": 1, "disagree": 0}}, "RPBE against r²SCAN": {"on_each_member's_sign": {"agree": 2, "disagree": 0}, "on_each_pair's_order": {"agree": 1, "disagree": 0}, "mean_difference": 0.03, "mean_absolute_difference_as_percent_of_the_mean_size": 0.0, "mean_absolute_difference_in_changes_between_members_as_percent_of_their_mean_size": 10.0}, "PBEsol against r²SCAN": {"on_each_member's_sign": {"agree": 2, "disagree": 0}, "on_each_pair's_order": {"agree": 1, "disagree": 0}, "mean_difference": 0.06, "mean_absolute_difference_as_percent_of_the_mean_size": 0.0, "mean_absolute_difference_in_changes_between_members_as_percent_of_their_mean_size": 6.7}}}, {"quantity": "shift from free HfCp2Cl2's Cl bonded to Hf, in eV", "methods_and_checks": ["Plane-wave PAW DFT in VASP 6.6.1, as the difference of total energies with and without a core hole, corrected on a surface for the hole's periodic images. Each functional takes the same structure, which r²SCAN+rVV10 in our DFT code relaxed, mostly from a learned potential's proposal. Each element's binding energies are tied to one measured line, so the functionals' agreement on their size shows little, and it's their changes between members that test them. The runs have a frozen core, and on our test molecules r²SCAN's 2p shifts of Al, Si, P and S were on average 6 to 7% larger than all-electron PySCF's, by up to 0.6 eV, and some metals' were off by as large a share or more. A small shift whose initial- and final-state parts nearly cancel can be off by a larger one. A member with unlike atoms of an element gives the sort that its note names. Unless the quantity names an element, that atom can be of another element from one member to the next, as the one that binds comes first. Outside metals each face has its own zero, its vacuum level, so a change of binding energy between faces includes that of their potentials, and spectra wouldn't show it as it stands. Members can differ in their site and coverage, and their own records have the known errors."], "members": [{"member": "Mo(110), with half a layer of O in threefold hollows (2×1)", "note": "2p3/2 of Cl in HfCp2Cl2, bonded to Hf, and to 2 Mo of the surface; counted from free HfCp2Cl2's Cl bonded to Hf; its sort is unchecked against measurements", "r²SCAN": -0.13, "RPBE": -0.27, "PBEsol": -0.12}, {"member": "Ru(0001), with a quarter layer of O in hcp hollows (2×2)", "note": "2p3/2 of Cl in HfCp2Cl2, bonded to Hf, and to Ru of the surface; counted from free HfCp2Cl2's Cl bonded to Hf; its sort is unchecked against measurements", "r²SCAN": -0.61, "RPBE": -0.69, "PBEsol": -0.52}], "agreement": {"margin": 0.1, "all methods": {"on_each_member's_sign": {"agree": 2, "disagree": 0}, "on_each_pair's_order": {"agree": 1, "disagree": 0}}, "RPBE against r²SCAN": {"on_each_member's_sign": {"agree": 2, "disagree": 0}, "on_each_pair's_order": {"agree": 1, "disagree": 0}, "mean_difference": -0.11, "mean_absolute_difference_as_percent_of_the_mean_size": 29.7, "mean_absolute_difference_in_changes_between_members_as_percent_of_their_mean_size": 12.5}, "PBEsol against r²SCAN": {"on_each_member's_sign": {"agree": 2, "disagree": 0}, "on_each_pair's_order": {"agree": 1, "disagree": 0}, "mean_difference": 0.05, "mean_absolute_difference_as_percent_of_the_mean_size": 13.5, "mean_absolute_difference_in_changes_between_members_as_percent_of_their_mean_size": 16.7}}}, {"quantity": "C 1s binding energy from the Fermi level, in eV", "methods_and_checks": ["Plane-wave PAW DFT in VASP 6.6.1, as the difference of total energies with and without a core hole, corrected on a surface for the hole's periodic images. Each functional takes the same structure, which r²SCAN+rVV10 in our DFT code relaxed, mostly from a learned potential's proposal. Each element's binding energies are tied to one measured line, so the functionals' agreement on their size shows little, and it's their changes between members that test them. The runs have a frozen core, and on our test molecules r²SCAN's 2p shifts of Al, Si, P and S were on average 6 to 7% larger than all-electron PySCF's, by up to 0.6 eV, and some metals' were off by as large a share or more. A small shift whose initial- and final-state parts nearly cancel can be off by a larger one. A member with unlike atoms of an element gives the sort that its note names. Unless the quantity names an element, that atom can be of another element from one member to the next, as the one that binds comes first. Outside metals each face has its own zero, its vacuum level, so a change of binding energy between faces includes that of their potentials, and spectra wouldn't show it as it stands. Members can differ in their site and coverage, and their own records have the known errors."], "members": [{"member": "Mo(110), with half a layer of O in threefold hollows (2×1)", "note": "1s of C in HfCp2Cl2, bonded to H, 2 C and Hf; its own record has a doubt; its sort is unchecked against measurements. With a hole in every cell the work function is under 2 eV, so the species probably draws too many electrons.", "r²SCAN": 285.22, "RPBE": 285.19, "PBEsol": 285.22}, {"member": "Ru(0001), with a quarter layer of O in hcp hollows (2×2)", "note": "1s of C in HfCp2Cl2, bonded to H, 2 C and Hf; its sort is unchecked against measurements", "r²SCAN": 284.4, "RPBE": 284.38, "PBEsol": 284.38}], "agreement": {"margin": 0.1, "all methods": {"on_each_member's_sign": {"agree": 2, "disagree": 0}, "on_each_pair's_order": {"agree": 1, "disagree": 0}}, "RPBE against r²SCAN": {"on_each_member's_sign": {"agree": 2, "disagree": 0}, "on_each_pair's_order": {"agree": 1, "disagree": 0}, "mean_difference": -0.025, "mean_absolute_difference_as_percent_of_the_mean_size": 0.0, "mean_absolute_difference_in_changes_between_members_as_percent_of_their_mean_size": 1.2}, "PBEsol against r²SCAN": {"on_each_member's_sign": {"agree": 2, "disagree": 0}, "on_each_pair's_order": {"agree": 1, "disagree": 0}, "mean_difference": -0.01, "mean_absolute_difference_as_percent_of_the_mean_size": 0.0, "mean_absolute_difference_in_changes_between_members_as_percent_of_their_mean_size": 2.4}}}, {"quantity": "shift from free HfCp2Cl2's C bonded to H, 2 C and Hf, in eV", "methods_and_checks": ["Plane-wave PAW DFT in VASP 6.6.1, as the difference of total energies with and without a core hole, corrected on a surface for the hole's periodic images. Each functional takes the same structure, which r²SCAN+rVV10 in our DFT code relaxed, mostly from a learned potential's proposal. Each element's binding energies are tied to one measured line, so the functionals' agreement on their size shows little, and it's their changes between members that test them. The runs have a frozen core, and on our test molecules r²SCAN's 2p shifts of Al, Si, P and S were on average 6 to 7% larger than all-electron PySCF's, by up to 0.6 eV, and some metals' were off by as large a share or more. A small shift whose initial- and final-state parts nearly cancel can be off by a larger one. A member with unlike atoms of an element gives the sort that its note names. Unless the quantity names an element, that atom can be of another element from one member to the next, as the one that binds comes first. Outside metals each face has its own zero, its vacuum level, so a change of binding energy between faces includes that of their potentials, and spectra wouldn't show it as it stands. Members can differ in their site and coverage, and their own records have the known errors."], "members": [{"member": "Mo(110), with half a layer of O in threefold hollows (2×1)", "note": "1s of C in HfCp2Cl2, bonded to H, 2 C and Hf; counted from free HfCp2Cl2's C bonded to H, 2 C and Hf; its own record has a doubt; its sort is unchecked against measurements. With a hole in every cell the work function is under 2 eV, so the species probably draws too many electrons.", "r²SCAN": -0.23, "RPBE": -0.33, "PBEsol": -0.24}, {"member": "Ru(0001), with a quarter layer of O in hcp hollows (2×2)", "note": "1s of C in HfCp2Cl2, bonded to H, 2 C and Hf; counted from free HfCp2Cl2's C bonded to H, 2 C and Hf; its sort is unchecked against measurements", "r²SCAN": -0.93, "RPBE": -1.03, "PBEsol": -0.93}], "agreement": {"margin": 0.1, "all methods": {"on_each_member's_sign": {"agree": 2, "disagree": 0}, "on_each_pair's_order": {"agree": 1, "disagree": 0}}, "RPBE against r²SCAN": {"on_each_member's_sign": {"agree": 2, "disagree": 0}, "on_each_pair's_order": {"agree": 1, "disagree": 0}, "mean_difference": -0.1, "mean_absolute_difference_as_percent_of_the_mean_size": 17.2, "mean_absolute_difference_in_changes_between_members_as_percent_of_their_mean_size": 0.0}, "PBEsol against r²SCAN": {"on_each_member's_sign": {"agree": 2, "disagree": 0}, "on_each_pair's_order": {"agree": 1, "disagree": 0}, "mean_difference": -0.005, "mean_absolute_difference_as_percent_of_the_mean_size": 0.9, "mean_absolute_difference_in_changes_between_members_as_percent_of_their_mean_size": 1.4}}}, {"quantity": "shift from the substrate's own line, of a surface atom that the species has changed, in eV", "methods_and_checks": ["Plane-wave PAW DFT in VASP 6.6.1, as the difference of total energies with and without a core hole, corrected on a surface for the hole's periodic images. Each functional takes the same structure, which r²SCAN+rVV10 in our DFT code relaxed, mostly from a learned potential's proposal. Each element's binding energies are tied to one measured line, so the functionals' agreement on their size shows little, and it's their changes between members that test them. The runs have a frozen core, and on our test molecules r²SCAN's 2p shifts of Al, Si, P and S were on average 6 to 7% larger than all-electron PySCF's, by up to 0.6 eV, and some metals' were off by as large a share or more. A small shift whose initial- and final-state parts nearly cancel can be off by a larger one. A member with unlike atoms of an element gives the sort that its note names. Unless the quantity names an element, that atom can be of another element from one member to the next, as the one that binds comes first. Outside metals each face has its own zero, its vacuum level, so a change of binding energy between faces includes that of their potentials, and spectra wouldn't show it as it stands. Members can differ in their site and coverage, and their own records have the known errors."], "members": [{"member": "Mo(110), with half a layer of O in threefold hollows (2×1)", "note": "3d5/2 of surface Mo bonded to O and 10 Mo, and to Cl of the species; its sort is unchecked against measurements", "r²SCAN": 0.19, "RPBE": 0.15, "PBEsol": 0.16}, {"member": "Ru(0001), with a quarter layer of O in hcp hollows (2×2)", "note": "3d5/2 of surface Ru bonded to 9 Ru, and to Cl of the species; its sort is unchecked against measurements", "r²SCAN": -0.33, "RPBE": -0.3, "PBEsol": -0.28}], "agreement": {"margin": 0.1, "all methods": {"on_each_member's_sign": {"agree": 2, "disagree": 0}, "on_each_pair's_order": {"agree": 1, "disagree": 0}}, "RPBE against r²SCAN": {"on_each_member's_sign": {"agree": 2, "disagree": 0}, "on_each_pair's_order": {"agree": 1, "disagree": 0}, "mean_difference": -0.005, "mean_absolute_difference_as_percent_of_the_mean_size": 13.5, "mean_absolute_difference_in_changes_between_members_as_percent_of_their_mean_size": 13.5}, "PBEsol against r²SCAN": {"on_each_member's_sign": {"agree": 2, "disagree": 0}, "on_each_pair's_order": {"agree": 1, "disagree": 0}, "mean_difference": 0.01, "mean_absolute_difference_as_percent_of_the_mean_size": 15.4, "mean_absolute_difference_in_changes_between_members_as_percent_of_their_mean_size": 15.4}}}]}